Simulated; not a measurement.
{"film": "amorphous In–Ga–Zn oxide (In:Ga:Zn = 3:2:1)", "defect": "an oxygen vacancy", "method": "Plane-wave PAW DFT in VASP 6.6.1, with the potentials In_d, Ga_d_GW, Zn, O and H, at 450 eV, in a periodic amorphous cell of about 72 metal atoms, made self-consistent at the one k-point (¼, ¼, ¼). Each run begins with a rough one in PBEsol, which in a charged cell gives a BRMIX warning, as it starts from neutral atoms. Every run is a single point at a structure that r²SCAN relaxed in our DFT code, in a cell that a learned potential had quenched. A defect's structure is a minimum from a search about one site. It needn't be the lowest there, nor its charge the stable one. The cell has one defect for about 100 O, and a uniform background cancels any charge. Its O are matched to the perfect film's by the least movement, which also names any vacant site, and a distance from the defect is from the nearest of that site and its H. The O K edge is the absorption of X-rays by one O's 1s electron, in the dipole approximation, as the mean of three polarisations. The cell is made self-consistent, without spin, with a whole 1s electron or half of one taken from that O and from the cell, in the meta-GGA r²SCAN or LAK. With that density held, the empty levels are found at four special k-points. A line's energy is its level, plus the cost in total energy of the whole hole in the same functional, plus one constant for each method, which puts crystalline ZnO's highest peak at 537.6 eV, the median of seven published spectra, which span 1.1 eV. Lines are Gaussians, 1 eV wide at half height, and there are no vibrations or excitations of a second electron. Everything is for 528 to 548 eV. The edge is where the cross-section first reaches 0.25 Mb, the mean energy is weighted by it, and a peak is a maximum that stands out by 3% of the highest. An initial-state shift is the depth of r²SCAN's 1s level with no hole, less the mean in the perfect cell. For that, the levels of the half of the atoms that lie furthest from the defect are aligned with the perfect cell's. The O is the hydroxyl's, or at a vacancy the one within 4 Å whose level the vacancy changes most, up or down. It's compared with the O at the same site of the perfect film. A film's spectrum would be the mean over all its O. In, Ga and Zn count as bonded to O within 2.65, 2.35 and 2.5 Å, and to H within 2.45, 2.2 and 2.25, and H to O within 1.3.", "film's_making": "The film is modelled by 8 cubic, periodic and stoichiometric cells of 174 atoms, with no surface and no hydrogen of their own. A learned potential cooled each from a melt, at 10 K/ps from 1,900 to 700 K, at no pressure. r²SCAN relaxed the cells to zero pressure, though a cube keeps a shear stress of about 1 GPa, and aged them: it put a vacancy (neutral, and +2) or a proton at each O, or a hydride beside each metal atom, relaxed, undid that and relaxed again, and kept any form that was over 0.04 eV lower with no O–O or metal–metal bond. A wider search can still find lower ones. A sputtered or ALD film isn't made so, and its structure may differ.", "known_errors": "At three sites in r²SCAN with a whole hole, a 3×3×3 mesh in place of the four k-points changed the cross-section by 1% on average, and moved the edge and peaks by at most 0.1 eV, though a faint peak can come or go. No larger cell was tried, and no second code has repeated a spectrum.", "lab_check": "Six measured peaks of crystalline β-Ga₂O₃, In₂O₃ and Mg(OH)₂ were compared with our nearest ones. On the scale that we had fixed beforehand, from the highest peaks of ZnO and MgO, r²SCAN's with a whole hole were 1.0 eV off on average, or 30% of the peaks' spacing, which misses our bar of 15%. That matched different peaks of MgO, so after seeing the spectra we set the scale here on ZnO alone. On it the miss is 0.5 eV (15%) with a whole hole in either functional, which is no fresh test. Half a hole does as well on the oxides, but gives no separate first peak in the hydroxide. The heights weren't checked, and we found no measured spectrum of a film like these or of a defect.", "series": "O K edges: oxygen vacancies in amorphous In–Ga–Zn oxide (In:Ga:Zn = 3:2:1)", "cell": {"name": "cell 2, site 113", "atoms_with_no_defect": "In36 Ga24 Zn12 O102", "side_Å": 13.08, "film's_density_g/cm³": 6.15}, "charge": "0", "metals_about_the_vacant_site_in_the_perfect_film": "In2Ga2", "atoms_within_4_Å_of_the_defect_or_described_below,_by_their_numbers_in_this_cell,_xyz_in_Å": "the vacant site: 0.00 0.00 0.00; In 19: -1.75 0.27 -0.61; Ga 48: 0.00 1.95 0.95; In 2: 1.03 -1.06 1.78; Ga 47: 2.08 0.39 -1.08; O 90: 1.76 1.59 0.39; O 114: -0.22 0.58 2.35; O 107: 1.12 -0.92 -2.09; O 165: 2.52 -0.94 0.28; O 146: 0.17 -2.67 0.49; In 14: -0.34 -2.36 -1.57; O 136: -1.15 0.92 -2.72; O 147: 1.38 1.69 -2.32; O 134: -0.85 3.17 -0.22; O 110: -2.21 -1.46 -1.97; O 98: -3.05 0.20 1.26; Ga 59: 0.57 0.28 -3.44; O 104: -0.92 -1.95 2.93; Ga 53: -1.40 -3.05 1.55; In 4: -2.13 -0.08 3.11; Ga 56: 3.13 1.56 1.60; In 27: -0.67 2.91 -2.48; O 123: 2.41 0.62 3.02; O 106: -3.61 1.04 -1.21; O 96: 0.41 3.02 2.51; O 125: -2.87 -2.70 0.61", "about_this_form": ["In r²SCAN this form's highest filled level lies 0.3 to 0.7 eV under the conduction edge. "], "O": "atom 90", "is": "the most changed O within 4 Å", "neighbours_(and_how_many_O_each_metal_has)": "Ga at 1.83 Å (4 O), Ga at 1.88 Å (4 O), Ga at 1.92 Å (5 O)", "from_the_defect_Å": 2.4, "in_the_perfect_film": "Ga at 1.80 Å (4 O), Ga at 1.88 Å (5 O), Ga at 1.96 Å (6 O)", "moved_from_there_Å": 0.21, "initial-state_shift_in_r²SCAN_eV": 0.58, "of_which_the_change_from_the_perfect_film_eV": 0.36, "absorption_in_the_perfect_film": {"cross-section_in_Mb_at_every_0.5_eV_from_528_eV": {"r²SCAN, whole hole": "0.00 0.00 0.00 0.00 0.00 0.00 0.01 0.04 0.10 0.18 0.29 0.45 0.62 0.80 0.94 1.08 1.14 1.04 0.97 1.03 1.08 0.98 0.78 0.60 0.53 0.51 0.55 0.59 0.50 0.39 0.36 0.37 0.36 0.37 0.39 0.37 0.33 0.30 0.33 0.36 0.38", "r²SCAN, half a hole": "0.00 0.00 0.00 0.00 0.00 0.01 0.03 0.06 0.11 0.16 0.24 0.34 0.48 0.62 0.77 0.97 1.05 1.00 1.02 1.28 1.40 1.29 1.05 0.85 0.71 0.69 0.77 0.75 0.63 0.56 0.53 0.47 0.45 0.50 0.49 0.42 0.37 0.38 0.41 0.43 0.44", "LAK, whole hole": "0.00 0.00 0.00 0.00 0.00 0.00 0.01 0.05 0.10 0.17 0.28 0.43 0.59 0.75 0.90 1.03 1.11 1.04 0.96 1.00 1.05 0.96 0.76 0.59 0.51 0.48 0.51 0.56 0.50 0.39 0.36 0.37 0.36 0.37 0.38 0.36 0.32 0.29 0.32 0.35 0.37"}, "peaks_in_eV_(and_Mb)": {"r²SCAN, whole hole": "535.9 (1.14), 537.9 (1.08), 541.4 (0.59)", "r²SCAN, half a hole": "536.0 (1.05), 537.9 (1.41), 541.2 (0.78), 544.7 (0.50)", "LAK, whole hole": "536.0 (1.11), 537.9 (1.05), 541.5 (0.56)"}, "edge_eV": {"r²SCAN, whole hole": 532.85, "r²SCAN, half a hole": 533.06, "LAK, whole hole": 532.88}, "mean_energy_eV": {"r²SCAN, whole hole": 538.95, "r²SCAN, half a hole": 539.44, "LAK, whole hole": 538.97}}, "absorption_with_the_defect": {"cross-section_in_Mb_at_every_0.5_eV_from_528_eV": {"r²SCAN, whole hole": "0.00 0.00 0.00 0.00 0.00 0.00 0.01 0.04 0.11 0.18 0.29 0.45 0.66 0.81 0.97 1.02 0.98 1.09 1.18 1.03 0.92 0.89 0.79 0.63 0.49 0.44 0.46 0.51 0.49 0.42 0.40 0.42 0.40 0.36 0.34 0.35 0.34 0.32 0.32 0.34 0.35", "r²SCAN, half a hole": "0.00 0.00 0.00 0.00 0.00 0.01 0.04 0.08 0.12 0.19 0.28 0.38 0.48 0.63 0.82 0.98 0.99 1.05 1.19 1.31 1.32 1.19 1.02 0.80 0.64 0.60 0.66 0.68 0.58 0.55 0.57 0.53 0.45 0.42 0.43 0.42 0.38 0.37 0.38 0.39 0.40", "LAK, whole hole": "0.00 0.00 0.00 0.00 0.00 0.00 0.01 0.05 0.11 0.18 0.28 0.44 0.63 0.77 0.91 0.98 0.97 1.09 1.15 0.99 0.88 0.85 0.77 0.62 0.48 0.43 0.44 0.48 0.47 0.41 0.39 0.42 0.40 0.36 0.34 0.34 0.32 0.30 0.32 0.33 0.34"}, "peaks_in_eV_(and_Mb)": {"r²SCAN, whole hole": "535.4 (1.03), 536.9 (1.18), 541.6 (0.51)", "r²SCAN, half a hole": "537.8 (1.34), 541.3 (0.69)", "LAK, whole hole": "536.9 (1.16), 541.7 (0.49)"}, "edge_eV": {"r²SCAN, whole hole": 532.85, "r²SCAN, half a hole": 532.82, "LAK, whole hole": 532.87}, "mean_energy_eV": {"r²SCAN, whole hole": 538.91, "r²SCAN, half a hole": 539.3, "LAK, whole hole": 538.92}}, "change_from_the_perfect_film_eV": {"edge": {"r²SCAN, whole hole": 0.0, "r²SCAN, half a hole": -0.24, "LAK, whole hole": -0.01}, "mean energy": {"r²SCAN, whole hole": -0.04, "r²SCAN, half a hole": -0.15, "LAK, whole hole": -0.05}}, "run_times": ["r²SCAN ground state, with core levels and field gradients, in VASP, 2 runs (173 to 174 atoms): 671 to 770 s each on 16 vCPUs (AMD EPYC, Intel Xeon).", "r²SCAN single point with a core hole, and its absorption at that density, in VASP, 2 runs (173 to 174 atoms): 1,623 to 2,609 s each on 16 vCPUs (AMD EPYC, Intel Xeon).", "r²SCAN single point with half a core hole, and its absorption at that density, in VASP, 2 runs (173 to 174 atoms): 2,393 to 2,468 s each on 16 vCPUs (AMD EPYC).", "LAK single point with a core hole, and its absorption at that density, in VASP, 2 runs (173 to 174 atoms): 2,473 to 3,182 s each on 16 vCPUs (AMD EPYC).", "LAK ground state, with core levels and field gradients, in VASP, 2 runs (173 to 174 atoms): 813 to 831 s each on 16 vCPUs (AMD EPYC)."]}